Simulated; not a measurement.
{"series": "GaN with 2 Ca on cation sites and 2 X on cation sites, in a cell of 48 formula units, stress-free", "what_changes": "the element X", "about": "These values are gathered from the members' own records, and the series may have further members that aren't given here. A pair of members is compared in the methods that have both. The methods disagree on it if two put it in opposite orders, each by more than any stated margin, and it's otherwise too close to tell if one is within that margin. Signs are counted likewise. A percentage is null where the mean size is within the margin. Agreement between methods doesn't show that they're right.", "quantities": [{"quantity": "the rock salt phase's energy over the wurtzite phase's, in meV per formula unit", "methods_and_checks": ["DFT, from structures that the learned potential PET-MAD proposed. Each semilocal functional has its own relaxations, and any other method is a single point on those of r²SCAN+rVV10. Rock salt's cations are always quasi-random. The nearest checks against measurements follow, for r²SCAN+rVV10. The dopant's share past which rock salt is lower than wurtzite, against where it first appears in films: 33% off on 4 values (mark 25%). This missed our marks. It's 49% against 35 to 40% in AlScN, 37% against 58% in ZnMgO, and 19% against 30% in AlCrN."], "members": [{"member": "Ti", "r²SCAN+rVV10": 754.2, "r²SCAN": 809.7, "PBEsol": 721.3, "LDA": 732.9, "HSE06": 822.6}, {"member": "Zr", "r²SCAN+rVV10": 736.3, "r²SCAN": 791.6, "PBEsol": 701.8, "LDA": 713.7, "HSE06": 802.0}, {"member": "Hf", "r²SCAN+rVV10": 736.8, "r²SCAN": 792.5, "PBEsol": 704.0, "LDA": 716.7, "HSE06": 802.4}, {"member": "Si", "r²SCAN+rVV10": 820.9, "r²SCAN": 875.1, "PBEsol": 777.9, "LDA": 793.1, "HSE06": 883.6}, {"member": "Ge", "r²SCAN+rVV10": 811.4, "r²SCAN": 866.5, "PBEsol": 774.1, "LDA": 789.2, "HSE06": 879.5}, {"member": "Sn", "r²SCAN+rVV10": 781.3, "r²SCAN": 836.8, "PBEsol": 750.2, "LDA": 764.7, "HSE06": 851.0}], "agreement": {"margin": 2.0, "all methods": {"on_each_member's_sign": {"agree": 6, "disagree": 0}, "on_each_pair's_order": {"agree": 14, "disagree": 0, "too_close_to_tell": 1}}, "r²SCAN against r²SCAN+rVV10": {"on_each_member's_sign": {"agree": 6, "disagree": 0}, "on_each_pair's_order": {"agree": 14, "disagree": 0, "too_close_to_tell": 1}, "mean_difference": 55.2, "mean_absolute_difference_as_percent_of_the_mean_size": 7.1, "mean_absolute_difference_in_changes_between_members_as_percent_of_their_mean_size": 1.3}, "PBEsol against r²SCAN+rVV10": {"on_each_member's_sign": {"agree": 6, "disagree": 0}, "on_each_pair's_order": {"agree": 14, "disagree": 0, "too_close_to_tell": 1}, "mean_difference": -35.3, "mean_absolute_difference_as_percent_of_the_mean_size": 4.6, "mean_absolute_difference_in_changes_between_members_as_percent_of_their_mean_size": 11.1}, "LDA against r²SCAN+rVV10": {"on_each_member's_sign": {"agree": 6, "disagree": 0}, "on_each_pair's_order": {"agree": 14, "disagree": 0, "too_close_to_tell": 1}, "mean_difference": -21.8, "mean_absolute_difference_as_percent_of_the_mean_size": 2.8, "mean_absolute_difference_in_changes_between_members_as_percent_of_their_mean_size": 9.6}, "HSE06 against r²SCAN+rVV10": {"on_each_member's_sign": {"agree": 6, "disagree": 0}, "on_each_pair's_order": {"agree": 14, "disagree": 0, "too_close_to_tell": 1}, "mean_difference": 66.7, "mean_absolute_difference_as_percent_of_the_mean_size": 8.6, "mean_absolute_difference_in_changes_between_members_as_percent_of_their_mean_size": 6.8}}}, {"quantity": "the wurtzite phase's gap, in eV", "methods_and_checks": ["DFT, from structures that the learned potential PET-MAD proposed. Each semilocal functional has its own relaxations, and any other method is a single point on those of r²SCAN+rVV10. The gap counts a defect's level. The nearest checks against measurements follow. The HSE06 gap, against AlScN, AlBN, AlYN and ZnMgO films: 12% off on 13 values (mark 10%); the changes are 39% off; 7 of 8 go the right way. This missed our marks."], "members": [{"member": "Ti", "r²SCAN+rVV10": 2.34, "r²SCAN": 2.34, "PBEsol": 1.87, "LDA": 2.1, "HSE06": 3.26}, {"member": "Zr", "r²SCAN+rVV10": 2.25, "r²SCAN": 2.25, "PBEsol": 1.79, "LDA": 2.01, "HSE06": 3.17}, {"member": "Hf", "r²SCAN+rVV10": 2.25, "r²SCAN": 2.24, "PBEsol": 1.78, "LDA": 2.0, "HSE06": 3.16}, {"member": "Si", "r²SCAN+rVV10": 2.29, "r²SCAN": 2.29, "PBEsol": 1.82, "LDA": 2.05, "HSE06": 3.22}, {"member": "Ge", "r²SCAN+rVV10": 2.18, "r²SCAN": 2.17, "PBEsol": 1.71, "LDA": 1.94, "HSE06": 3.1}, {"member": "Sn", "r²SCAN+rVV10": 2.02, "r²SCAN": 2.01, "PBEsol": 1.56, "LDA": 1.77, "HSE06": 2.92}], "agreement": {"margin": 0.03, "all methods": {"on_each_member's_sign": {"agree": 6, "disagree": 0}, "on_each_pair's_order": {"agree": 13, "disagree": 0, "too_close_to_tell": 2}}, "r²SCAN against r²SCAN+rVV10": {"on_each_member's_sign": {"agree": 6, "disagree": 0}, "on_each_pair's_order": {"agree": 14, "disagree": 0, "too_close_to_tell": 1}, "mean_difference": -0.005, "mean_absolute_difference_as_percent_of_the_mean_size": 0.2, "mean_absolute_difference_in_changes_between_members_as_percent_of_their_mean_size": 4.7}, "PBEsol against r²SCAN+rVV10": {"on_each_member's_sign": {"agree": 6, "disagree": 0}, "on_each_pair's_order": {"agree": 13, "disagree": 0, "too_close_to_tell": 2}, "mean_difference": -0.467, "mean_absolute_difference_as_percent_of_the_mean_size": 21.0, "mean_absolute_difference_in_changes_between_members_as_percent_of_their_mean_size": 4.1}, "LDA against r²SCAN+rVV10": {"on_each_member's_sign": {"agree": 6, "disagree": 0}, "on_each_pair's_order": {"agree": 14, "disagree": 0, "too_close_to_tell": 1}, "mean_difference": -0.243, "mean_absolute_difference_as_percent_of_the_mean_size": 11.0, "mean_absolute_difference_in_changes_between_members_as_percent_of_their_mean_size": 4.1}, "HSE06 against r²SCAN+rVV10": {"on_each_member's_sign": {"agree": 6, "disagree": 0}, "on_each_pair's_order": {"agree": 14, "disagree": 0, "too_close_to_tell": 1}, "mean_difference": 0.917, "mean_absolute_difference_as_percent_of_the_mean_size": 41.3, "mean_absolute_difference_in_changes_between_members_as_percent_of_their_mean_size": 9.3}}}, {"quantity": "the barrier to uniform reversal by the layered hexagonal structure, in meV per formula unit", "methods_and_checks": ["DFT, from structures that the learned potential PET-MAD proposed. Each semilocal functional has its own relaxations, and any other method is a single point on those of r²SCAN+rVV10. A barrier is its top over the starting state, so it leaves out the larger climb from any lower structure on the way. Barriers have no measured values. The nearest checks against measurements follow, for r²SCAN+rVV10. The steepest slope of a uniform reversal's energy against its polarisation, in stress-free cells, against alloy films' coercive fields: 4.0 times as large on 9 values (mark 50%). This missed our marks. In clamped AlScN it's 6 times. Films switch by nuclei and moving walls. That slope's relative changes, against those of coercive fields: the changes are 39% off; 12 of 14 go the right way. This met our marks."], "members": [{"member": "Ti", "r²SCAN+rVV10": 421.4, "r²SCAN": 428.8, "PBEsol": 398.3, "LDA": 411.7, "HSE06": 426.2}, {"member": "Zr", "r²SCAN+rVV10": 410.1, "r²SCAN": 417.1, "PBEsol": 387.3, "LDA": 400.9, "HSE06": 413.0}, {"member": "Hf", "r²SCAN+rVV10": 411.9, "r²SCAN": 419.1, "PBEsol": 389.7, "LDA": 403.5, "HSE06": 414.9}, {"member": "Si", "r²SCAN+rVV10": 471.7, "r²SCAN": 478.7, "PBEsol": 443.9, "LDA": 459.4, "HSE06": 474.8}, {"member": "Ge", "r²SCAN+rVV10": 463.2, "r²SCAN": 470.2, "PBEsol": 438.3, "LDA": 454.0, "HSE06": 467.1}, {"member": "Sn", "r²SCAN+rVV10": 441.1, "r²SCAN": 447.8, "PBEsol": 419.6, "LDA": 434.9, "HSE06": 445.1}], "agreement": {"margin": 2.0, "all methods": {"on_each_member's_sign": {"agree": 6, "disagree": 0}, "on_each_pair's_order": {"agree": 14, "disagree": 0, "too_close_to_tell": 1}}, "r²SCAN against r²SCAN+rVV10": {"on_each_member's_sign": {"agree": 6, "disagree": 0}, "on_each_pair's_order": {"agree": 14, "disagree": 0, "too_close_to_tell": 1}, "mean_difference": 7.05, "mean_absolute_difference_as_percent_of_the_mean_size": 1.6, "mean_absolute_difference_in_changes_between_members_as_percent_of_their_mean_size": 0.9}, "PBEsol against r²SCAN+rVV10": {"on_each_member's_sign": {"agree": 6, "disagree": 0}, "on_each_pair's_order": {"agree": 14, "disagree": 0, "too_close_to_tell": 1}, "mean_difference": -23.7, "mean_absolute_difference_as_percent_of_the_mean_size": 5.4, "mean_absolute_difference_in_changes_between_members_as_percent_of_their_mean_size": 8.3}, "LDA against r²SCAN+rVV10": {"on_each_member's_sign": {"agree": 6, "disagree": 0}, "on_each_pair's_order": {"agree": 14, "disagree": 0, "too_close_to_tell": 1}, "mean_difference": -9.17, "mean_absolute_difference_as_percent_of_the_mean_size": 2.1, "mean_absolute_difference_in_changes_between_members_as_percent_of_their_mean_size": 7.1}, "HSE06 against r²SCAN+rVV10": {"on_each_member's_sign": {"agree": 6, "disagree": 0}, "on_each_pair's_order": {"agree": 14, "disagree": 0, "too_close_to_tell": 1}, "mean_difference": 3.62, "mean_absolute_difference_as_percent_of_the_mean_size": 0.8, "mean_absolute_difference_in_changes_between_members_as_percent_of_their_mean_size": 2.8}}}, {"quantity": "the barrier on the lowest free path found, in meV per formula unit", "methods_and_checks": ["DFT, from structures that the learned potential PET-MAD proposed. Each semilocal functional has its own relaxations, and any other method is a single point on those of r²SCAN+rVV10. A barrier is its top over the starting state, so it leaves out the larger climb from any lower structure on the way. On a free path the rows of atoms needn't reverse in step, so its barrier depends on the cell's size. The main method is r²SCAN+rVV10. The other methods have only the saddle that is highest in the main one. Barriers have no measured values. The nearest checks against measurements follow, for r²SCAN+rVV10. The steepest slope of a uniform reversal's energy against its polarisation, in stress-free cells, against alloy films' coercive fields: 4.0 times as large on 9 values (mark 50%). This missed our marks. In clamped AlScN it's 6 times. Films switch by nuclei and moving walls. That slope's relative changes, against those of coercive fields: the changes are 39% off; 12 of 14 go the right way. This met our marks."], "members": [{"member": "Ti", "r²SCAN+rVV10": 108.1, "r²SCAN": 101.9, "PBEsol": 100.7, "LDA": 107.8, "HSE06": 98.3}, {"member": "Zr", "r²SCAN+rVV10": 107.2, "r²SCAN": 101.4, "PBEsol": 100.9, "LDA": 107.7, "HSE06": 98.5}, {"member": "Hf", "r²SCAN+rVV10": 107.8, "r²SCAN": 102.0, "PBEsol": 101.3, "LDA": 108.2, "HSE06": 98.9}, {"member": "Si", "r²SCAN+rVV10": 112.6, "r²SCAN": 106.5, "PBEsol": 103.7, "LDA": 111.0, "HSE06": 103.0}, {"member": "Ge", "r²SCAN+rVV10": 111.3, "r²SCAN": 105.2, "PBEsol": 104.3, "LDA": 111.7, "HSE06": 101.7}, {"member": "Sn", "r²SCAN+rVV10": 108.8, "r²SCAN": 102.7, "PBEsol": 102.0, "LDA": 109.3, "HSE06": 99.5}], "agreement": {"margin": 2.0, "all methods": {"on_each_member's_sign": {"agree": 6, "disagree": 0}, "on_each_pair's_order": {"agree": 7, "disagree": 0, "too_close_to_tell": 8}}, "r²SCAN against r²SCAN+rVV10": {"on_each_member's_sign": {"agree": 6, "disagree": 0}, "on_each_pair's_order": {"agree": 8, "disagree": 0, "too_close_to_tell": 7}, "mean_difference": -6.02, "mean_absolute_difference_as_percent_of_the_mean_size": 5.5, "mean_absolute_difference_in_changes_between_members_as_percent_of_their_mean_size": 7.6}, "PBEsol against r²SCAN+rVV10": {"on_each_member's_sign": {"agree": 6, "disagree": 0}, "on_each_pair's_order": {"agree": 7, "disagree": 0, "too_close_to_tell": 8}, "mean_difference": -7.15, "mean_absolute_difference_as_percent_of_the_mean_size": 6.5, "mean_absolute_difference_in_changes_between_members_as_percent_of_their_mean_size": 41.6}, "LDA against r²SCAN+rVV10": {"on_each_member's_sign": {"agree": 6, "disagree": 0}, "on_each_pair's_order": {"agree": 7, "disagree": 0, "too_close_to_tell": 8}, "mean_difference": -0.0167, "mean_absolute_difference_as_percent_of_the_mean_size": 0.6, "mean_absolute_difference_in_changes_between_members_as_percent_of_their_mean_size": 33.8}, "HSE06 against r²SCAN+rVV10": {"on_each_member's_sign": {"agree": 6, "disagree": 0}, "on_each_pair's_order": {"agree": 8, "disagree": 0, "too_close_to_tell": 7}, "mean_difference": -9.32, "mean_absolute_difference_as_percent_of_the_mean_size": 8.5, "mean_absolute_difference_in_changes_between_members_as_percent_of_their_mean_size": 20.7}}}, {"quantity": "the polarisation that reverses by the layered hexagonal structure, in μC/cm²", "methods_and_checks": ["DFT, from structures that the learned potential PET-MAD proposed. Each semilocal functional has its own relaxations, and any other method is a single point on those of r²SCAN+rVV10. The nearest checks against measurements follow, for r²SCAN+rVV10. The polarisation, against the remanent one of AlScN, AlBN, AlYN, AlGdN, GaScN and ZnMgO films: 7% off on 15 values (mark 10%); the changes are 37% off; 6 of 6 go the right way. This met our marks."], "members": [{"member": "Ti", "r²SCAN+rVV10": 131.3, "r²SCAN": 130.7, "PBEsol": 131.0, "LDA": 133.7}, {"member": "Zr", "r²SCAN+rVV10": 129.1, "r²SCAN": 128.5, "PBEsol": 128.8, "LDA": 131.4}, {"member": "Hf", "r²SCAN+rVV10": 129.4, "r²SCAN": 128.8, "PBEsol": 129.1, "LDA": 131.8}, {"member": "Si", "r²SCAN+rVV10": 133.1, "r²SCAN": 132.5, "PBEsol": 132.7, "LDA": 135.5}, {"member": "Ge", "r²SCAN+rVV10": 132.2, "r²SCAN": 131.6, "PBEsol": 131.8, "LDA": 134.6}, {"member": "Sn", "r²SCAN+rVV10": 130.4, "r²SCAN": 129.8, "PBEsol": 130.0, "LDA": 132.7}], "agreement": {"margin": 0.3, "all methods": {"on_each_member's_sign": {"agree": 6, "disagree": 0}, "on_each_pair's_order": {"agree": 14, "disagree": 0, "too_close_to_tell": 1}}, "r²SCAN against r²SCAN+rVV10": {"on_each_member's_sign": {"agree": 6, "disagree": 0}, "on_each_pair's_order": {"agree": 14, "disagree": 0, "too_close_to_tell": 1}, "mean_difference": -0.6, "mean_absolute_difference_as_percent_of_the_mean_size": 0.5, "mean_absolute_difference_in_changes_between_members_as_percent_of_their_mean_size": 0.0}, "PBEsol against r²SCAN+rVV10": {"on_each_member's_sign": {"agree": 6, "disagree": 0}, "on_each_pair's_order": {"agree": 14, "disagree": 0, "too_close_to_tell": 1}, "mean_difference": -0.35, "mean_absolute_difference_as_percent_of_the_mean_size": 0.3, "mean_absolute_difference_in_changes_between_members_as_percent_of_their_mean_size": 3.1}, "LDA against r²SCAN+rVV10": {"on_each_member's_sign": {"agree": 6, "disagree": 0}, "on_each_pair's_order": {"agree": 14, "disagree": 0, "too_close_to_tell": 1}, "mean_difference": 2.37, "mean_absolute_difference_as_percent_of_the_mean_size": 1.8, "mean_absolute_difference_in_changes_between_members_as_percent_of_their_mean_size": 2.7}}}]}